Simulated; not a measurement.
{"formula": "Bi3GaSb2O11", "space_group": "Pc", "property": "effective masses", "method": {"name": "r²SCAN without spin–orbit coupling or phonons, as the bare bands' conductivity masses, averaged over each edge's carriers at 300 K", "program": "The DFT code and BoltzTraP2 26.3.1"}, "notes": ["A carrier's mass is the harmonic mean over directions.", "The distance to the next band is the least at one k-point, among the states within 0.1 eV of the edge.", "Spin–orbit coupling on its heavy atoms can change the masses markedly.", "Coordinates of k are in the reciprocal axes of the conventional cell.", "The remaining notes are on the crystal's structure and ground state.", "With spin–orbit coupling a gap in r²SCAN is usually too narrow, so it needn't be nearer the real one than the gap without."], "caution": "Some of these results are doubtful; see the notes after them.", "structure": {"cell": {"a": 9.49, "b": 9.54, "c": 13.471, "beta": 134.91}, "sites": [["Bi", "2a", 0, 0.012, 0], ["Bi", "2a", 0.0296, 0.3607, 0.6136], ["Bi", "2a", 0.223, 0.0895, 0.857], ["Bi", "2a", 0.4808, 0.4886, 0.4809], ["Bi", "2a", 0.7024, 0.1404, 0.6101], ["Bi", "2a", 1.0013, 0.3987, 0.8577], ["Ga", "2a", 0.1554, 0.2568, 0.2384], ["Ga", "2a", 0.326, 0.2487, 0.5684], ["Sb", "2a", 0.4877, 0.4091, 0.2313], ["Sb", "2a", 0.4867, 0.0919, 0.2308], ["Sb", "2a", 0.644, 0.2511, 0.8855], ["Sb", "2a", 0.8448, 0.2458, 0.238], ["O", "2a", 0.0397, 0.2455, 0.4465], ["O", "2a", 0.2013, 0.3478, 0.8376], ["O", "2a", 0.2712, 0.0917, 0.2256], ["O", "2a", 0.2862, 0.4166, 0.2388], ["O", "2a", 0.3204, 0.036, 0.5694], ["O", "2a", 0.3369, 0.4639, 0.5695], ["O", "2a", 0.3497, 0.2508, 0.0949], ["O", "2a", 0.3484, 0.2568, 0.7274], ["O", "2a", 0.3729, 0.2608, 0.4486], ["O", "2a", 0.6308, 0.2501, 0.0261], ["O", "2a", 0.626, 0.2498, 0.3684], ["O", "2a", 0.6234, 0.2436, 0.7268], ["O", "2a", 0.6549, 0.4606, 0.8913], ["O", "2a", 0.6481, 0.0393, 0.8896], ["O", "2a", 0.6964, 0.4058, 0.2275], ["O", "2a", 0.7005, 0.0883, 0.2324], ["O", "2a", 0.7889, 0.356, 0.6312], ["O", "2a", 0.9368, 0.2401, 0.0249], ["O", "2a", 0.9885, 0.141, 0.6323], ["O", "2a", 0.9857, 0.1533, 0.837], ["O", "2a", 1.0124, 0.1105, 0.2471], ["O", "2a", 1.0001, 0.3906, 0.2459]], "relaxed_in": "r²SCAN", "starting_structure": "a calculated one from the Materials Project"}, "values": {"electron_mass_mₑ": 2.9, "electron_masses_by_direction_mₑ": {"at 16° from a": 2.3, "along b": 2.5, "at 16° from the normal to the ab plane": 4.7}, "electron_density_of_states_mass_mₑ": 3.8, "effective_density_of_conduction_states_at_300_K_per_cm3": 1.9e+20, "conduction_bottom_at": "zone-boundary point k = (0.5, 0, −1)", "distance_to_the_next_conduction_band_eV": 0.0, "hole_mass_mₑ": 7.1, "hole_masses_by_direction_mₑ": {"along b": 6.1, "at 3° from a": 6.7, "at 3° from the normal to the ab plane": 9.3}, "hole_density_of_states_mass_mₑ": 9.2, "effective_density_of_valence_states_at_300_K_per_cm3": 7e+20, "valence_top_at": "zone-boundary point k = (0.5, 0.5, −1)", "distance_to_the_next_valence_band_eV": 0.0}, "ground_state": {"method": "r²SCAN", "program": "dft", "energy_above_hull_meV_per_atom": 0, "magnetic_order": "none"}, "notes_on_the_results": {"notes": ["HSE06 puts the valence top near k = (0, 0, 0.36), so the holes' masses may differ from these.", "The remaining notes are on the crystal's structure and ground state.", "The ground state's band edges weren't searched for again with spin–orbit coupling, so its gap with that may be too wide.", "Without spin–orbit coupling, a wide gap in r²SCAN of an oxide of Bi is typically within about 10% of the measured edge of absorption."], "on_the_method": {"known_error": "We have no test on bands as narrow as its holes', whose masses depend strongly on the functional, and whose real carriers often hop as small polarons."}}, "run_times": {"this_property": ["r²SCAN single point with band energies, 6 runs (68 atoms, 16 k-points): from 51 s (bands at 35 k-points) to 12 min (bands at 320 k-points) on 16 vCPUs, summing to 36 min.", "BoltzTraP2, band interpolation and Boltzmann transport (68 atoms, 11 bands, 425 irreducible k-points): 7 s on 4 vCPUs (AMD EPYC).", "Together these used 9.7 vCPU-hours."]}}